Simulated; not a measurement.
{"formula": "Rb2ZnSnTe4", "space_group": "I-42m", "property": "refractive index and optical absorption", "method": {"name": "r²SCAN+rVV10 by independent particles, moved to HSE06's gap, without excitons, local fields, phonons or spin–orbit coupling", "program": "dft", "known_error": "In our tests on 54 crystals with direct gaps over 1.2 eV, it missed the refractive index measured below the gap by 3% on average, while Abbe numbers were about a quarter too high, and absorption near the edge was often only half the measured."}, "notes": ["If p, d or f levels of Te form a band edge, spin–orbit coupling mixes them, which can brighten a weak or forbidden transition, though not one that parity forbids, and can shrink the spread between polarisations.", "The onsets share the error of HSE06's gap. In our tests on 150 semiconductors to which it gave 1 to 4 eV, HSE06 missed the measured gap by 0.3 eV on average, and was up to about 1 eV too narrow in ionic ones.", "Coordinates of k are in the reciprocal axes of the conventional cell.", "The remaining notes are on the crystal's structure and ground state.", "Without spin–orbit coupling, a narrow gap in r²SCAN+rVV10 of a compound of Sb, Te, Hg or Tl can be too wide as well as too narrow.", "With spin–orbit coupling a gap in r²SCAN+rVV10 is usually too narrow, so it needn't be nearer the real one than the gap without."], "caution": "Some of these results are doubtful; see the notes after them.", "values": {"refractive_index_at_long_wavelengths": 2.61, "electronic_permittivity": 6.84, "refractive_index_at_589_nm": 3.09, "refractive_index_at_589_nm_by_polarisation": {"across c": 2.93, "along c": 3.4}, "birefringence_at_long_wavelengths": 0.341, "birefringence_at_589_nm": 0.471, "abbe_number": null, "onset_of_direct_absorption_at_1_per_μm_eV": 2.24, "onset_above_band_gap_eV": 0.81, "onset_of_direct_absorption_at_10_per_μm_eV": 2.43, "direct_absorption_at_589_nm_per_μm": 0.082, "efficiency_of_an_ideal_solar_cell_0.5_μm_thick_by_direct_absorption_percent": 10.6}, "structure": {"cell": {"a": 8.793, "c": 7.169}, "sites": [["Rb", "4c", 0, 0.5, 0], ["Zn", "2a", 0, 0, 0], ["Sn", "2b", 0, 0, 0.5], ["Te", "8i", 0.1666, 0.1666, 0.2434]], "relaxed_in": "r²SCAN+rVV10", "starting_structure": "a calculated one, made by putting other elements into a structure from the Materials Project or the Crystallography Open Database and relaxing it with the learned potential PET-OMat"}, "ground_state": {"method": "r²SCAN+rVV10", "program": "dft", "energy_above_hull_meV_per_atom": 0, "magnetic_order": "none"}, "notes_on_the_results": {"notes": ["Every transition is moved up by 0.48 eV, which makes the least direct gap 1.81 eV, as in HSE06. The band gap in HSE06 is 1.44 eV, and without phonons nothing is absorbed between the two.", "The transition across r²SCAN+rVV10's least direct gap, at the zone-boundary point k = (1, 0, 0), is forbidden or nearly so: its Kane energy 2|p|²/m is under 0.01 eV. The first transition at that point whose mean Kane energy is 1 eV or more lies 1.57 eV higher.", "Direct absorption that is under 1 per μm, but can still matter in a thick piece, begins at the least direct gap of 1.81 eV.", "Some polarisation reaches 1 per μm at 2.23 eV, and at 2.32 eV all of them do, a spread of 0.08 eV. By axis, it is first reached at 2.23 eV across c and 2.32 eV along c.", "Up to 9 eV, the mean ε₂, smoothed by 0.1 eV, has peaks of 6.5 at 3.0 eV, 12 at 4.4 eV and 9.8 at 6.1 eV.", "Light of 589 nm lies above the direct gap, so the index there is the real part of a complex one, which we haven't tested and which can change fast with the wavelength. The mean index rises by 0.5661 from 656 to 486 nm, for an Abbe number of 3.7, which doesn't count, since the crystal absorbs at or near those wavelengths.", "Sunlight (AM1.5G) offers 31.4 mA/cm² above the band gap of 1.44 eV, of which a film 500 nm thick on a mirror, with no reflection at its front, absorbs 10.4 by direct transitions. With only the radiative loss of a perfect absorber with that gap, a film's efficiency would be 10.6%. With so indirect a gap a real film also absorbs with a phonon's help, as silicon does, and could be far more efficient.", "Spin–orbit coupling, which is left out, narrows the band gap by 0.25 eV, but hardly changes the least direct one."]}, "run_times": {"this_property": ["HSE06 single point with band energies (8 atoms, 4×4×4 k-mesh, bands at 1 k-point): 22 s on 16 vCPUs (AMD EPYC).", "r²SCAN+rVV10 single point with independent-particle optics (8 atoms, 4×4×4 k-mesh, 102 bands, k·p interpolation between the k-points): 56 s on 4 vCPUs (Intel Xeon).", "r²SCAN+rVV10 single point with independent-particle optics (8 atoms, 4×4×4 k-mesh, 1 k-point for the optics, 14 empty bands): 31 s on 4 vCPUs (Intel Xeon).", "Together these used 12 vCPU-minutes."]}}